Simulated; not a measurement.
{"material": "amorphous SiO₂/largely crystalline HfO₂ with an oxide layer of 75% Lu and 25% Ti", "family": "dipole layers between amorphous silica and largely crystalline hafnia", "design": {"dopant": "Lu", "codopant": "Ti", "share": 25}, "added_cations_1e14_per_cm2": {"Lu": 5.44, "Ti": 1.81}, "method": "Learned potentials made this structure. NEP89 quenched the two films, and PET-MAD relaxed them, and then, with every mass set to 25 u, melted the middle of the stack at 5000 K, held it at 3200 K for 4.5 ps, cooled it to 1400 K in 9 ps and then to 100 K, and relaxed it. r²SCAN at 500 eV (PAW, Γ point, dipole correction) then relaxed it for up to 12 steps, towards 0.12 eV/Å. Atoms tagged 0 stayed where the potentials put them, and those tagged 2 moved as one body. The undoped stacks' and crystalline oxides' values were calculated beforehand in the DFT code, with the same PAW files. A threshold shift is the vacuum step of a blank, which is the same stack with a layer of HfO₂, less this stack's.", "check_against_measurements": "This method missed its check: for six elements, differences between mean shifts were 0.32 V off, where 0.25 was allowed and predicting no change gives 0.44. That supports a large change's direction, and not its size. The other quantities are unchecked. No measured shift was compared for Lu. Measured with Ti alone, in other stacks: about +0.25 V for 1 nm of its oxide (Maeng et al., Applied Physics Letters 96, 082905, 2010).", "limits": "There is no silicon channel, gate metal or fixed charge, and the layer was put at the interface by hand. The potentials have no explicit long-range electrostatics. PET-MAD's energies favour large dipoles more than r²SCAN's do, so it probably exaggerates differences between layers. The slab's free faces can set its gap. The melt's height is fixed by an assumed volume for each oxide, which the added thickness mostly repeats.", "note": "This is one small glass. Its step scatters from glass to glass by 0.6 to 1.2 V, depending on the layer, so only the mean of many is a prediction. A state's shares are as the DFT code divides it among the atoms, and another division would give other shares.", "zero_of_the_shifts": "The blank only adds HfO₂ to HfO₂, which should shift nothing, yet its vacuum step lies 0.26 ± 0.05 V from that of the stack with no layer, for an unknown cause. So the zero of these shifts is unsure by about that much, and those from the blank were mostly more negative than the measured ones. This layer's mean shift is negative from the blank and positive from the stack with no layer, so the calculation doesn't show which way it moves a threshold.", "threshold_shift_of_all_cells_V": {"mean": -0.221, "standard_error": 0.071, "cells": 128, "mean_from_the_stack_with_no_layer": 0.044}, "r2SCAN": {"vacuum_step_hafnia_less_silica_eV": -1.706, "slab_gap_eV": 3.306, "highest_filled_state_shares": {"Si": 0.02, "O": 0.93, "Hf": 0.0, "Lu": 0.05, "Ti": 0.0}, "lowest_empty_state_shares": {"Si": 0.0, "O": 0.42, "Hf": 0.58, "Lu": 0.0, "Ti": 0.0}, "threshold_shift_V": 0.545, "largest_force_left_eV_per_angstrom": 0.737, "dopants": {"Lu": {"effective_coordination_number": 5.18, "oxygen_bond_angstrom": 2.213, "share_of_its_oxygens_on_Si": 0.59, "share_of_its_oxygens_on_Hf": 0.37}, "Ti": {"effective_coordination_number": 3.96, "oxygen_bond_angstrom": 1.826, "share_of_its_oxygens_on_Si": 0.38, "share_of_its_oxygens_on_Hf": 0.38}}, "Si_O_Si_bridges": 41, "oxygens_on_one_Si": 15, "O_O_bonds": 0}, "structure_from_the_learned_potentials": {"cell_angstrom": [10.5, 10.5, 30.0], "elements": "Si Si O O Si O Si O Si Si O O O O O O Si O O Si O O Si O O O O O Si O O O O Si O O Si Si O O Si O Si Si O O Si Si O O O O O O Si O O O O O O O Si O O Si O Si Si O O Si O O O O O O Hf O Hf O O O Hf O O O O O O O Hf O O Hf O O O Hf O Hf Hf Hf Hf O Hf O Hf Hf O Hf O O O O O Hf O O Hf Hf O O Hf Hf O O O O O O O O O Hf Hf O O O Hf O Hf Hf Lu O O O O Ti O O O O Lu Lu O Lu O O Lu Ti O Lu O", "tags": "010100001110000111011110010011111110011000011100010101100011100111101110222111122111211111221222111121221221211221212112212121111211122211211112111111111111111111111", "positions_angstrom": [[4.026, 0.804, 6.457], [7.727, 2.74, 12.635], [7.85, 9.579, 5.61], [7.594, 6.103, 10.72], [6.425, 9.243, 6.368], [7.815, 1.216, 8.824], [9.622, 6.257, 6.286], [5.628, 2.714, 9.104], [4.065, 6.134, 13.006], [2.598, 2.659, 10.863], [0.224, 5.604, 11.984], [0.784, 2.546, 5.766], [5.471, 4.987, 5.817], [0.204, 5.222, 5.585], [9.85, 6.064, 7.904], [5.942, 7.921, 9.913], [6.623, 1.68, 9.858], [2.029, 9.985, 9.953], [6.724, 6.075, 7.878], [6.501, 6.432, 9.5], [10.178, 4.29, 9.837], [3.586, 3.869, 10.511], [10.41, 4.082, 11.423], [9.876, 7.841, 5.939], [8.093, 5.905, 5.776], [6.327, 5.457, 15.239], [2.8, 4.302, 5.705], [1.184, 4.244, 7.778], [7.024, 5.885, 12.265], [5.806, 0.305, 10.384], [1.42, 6.227, 9.714], [2.131, 2.058, 9.452], [1.209, 6.467, 20.148], [4.703, 4.026, 9.37], [5.429, 5.326, 9.855], [3.598, 0.368, 7.99], [8.024, 10.09, 8.734], [1.31, 6.634, 11.308], [5.4, 5.882, 12.203], [4.524, 2.376, 6.3], [1.084, 0.961, 6.069], [5.212, 10.276, 5.984], [9.383, 9.387, 6.18], [6.447, 9.244, 10.769], [9.366, 3.13, 12.147], [2.852, 9.418, 12.574], [1.238, 4.073, 6.166], [2.177, 0.593, 8.779], [4.113, 4.438, 7.958], [3.264, 1.628, 11.848], [6.049, 7.687, 5.97], [2.718, 6.505, 12.138], [2.629, 0.649, 5.588], [7.998, 9.457, 10.227], [3.84, 0.423, 15.617], [6.734, 9.429, 7.97], [9.28, 9.691, 7.786], [1.032, 0.646, 7.656], [7.273, 2.464, 11.073], [1.333, 3.276, 11.708], [0.871, 8.173, 11.474], [10.432, 10.447, 5.487], [4.257, 4.004, 6.4], [6.079, 9.195, 12.314], [6.439, 1.716, 13.263], [2.575, 4.69, 15.098], [0.663, 0.3, 12.156], [0.467, 5.274, 8.798], [1.59, 9.68, 11.528], [7.559, 6.931, 13.333], [1.908, 6.177, 15.277], [6.55, 6.152, 6.283], [5.456, 9.83, 23.701], [7.922, 8.411, 22.358], [2.907, 9.954, 23.814], [8.062, 10.146, 16.256], [1.614, 3.453, 14.957], [0.177, 1.255, 21.78], [10.053, 9.798, 15.95], [10.43, 9.982, 23.857], [9.758, 1.407, 23.504], [6.278, 8.424, 18.474], [0.149, 8.296, 21.736], [6.643, 3.086, 19.901], [9.525, 4.745, 23.371], [7.313, 4.367, 12.931], [1.181, 10.133, 20.078], [0.184, 4.785, 21.716], [8.882, 8.624, 19.209], [4.886, 7.246, 16.53], [3.018, 6.611, 23.742], [7.946, 4.559, 22.187], [5.342, 1.447, 19.671], [0.522, 3.07, 23.651], [8.391, 6.437, 23.832], [6.678, 10.015, 22.131], [6.453, 1.241, 17.971], [9.513, 3.06, 19.879], [5.395, 4.938, 21.781], [2.578, 3.099, 17.92], [5.486, 1.355, 21.895], [4.548, 8.203, 19.517], [4.161, 8.294, 23.252], [1.851, 3.066, 22.125], [7.605, 9.984, 18.367], [2.674, 8.32, 21.838], [1.563, 10.017, 22.208], [8.699, 4.856, 18.53], [4.213, 1.107, 23.505], [0.188, 1.457, 19.674], [3.678, 4.822, 13.898], [9.583, 8.086, 23.409], [0.331, 6.497, 23.713], [4.139, 6.294, 19.514], [2.752, 4.859, 21.897], [10.154, 6.705, 18.263], [5.739, 1.798, 24.513], [5.449, 4.88, 19.787], [9.057, 1.026, 18.511], [8.609, 3.017, 24.213], [6.887, 6.386, 22.314], [0.092, 4.824, 19.466], [7.997, 0.927, 22.783], [1.389, 1.446, 18.052], [4.281, 4.994, 23.406], [7.954, 6.802, 18.397], [6.942, 6.371, 20.27], [5.259, 8.455, 21.464], [1.554, 3.065, 20.016], [3.438, 3.071, 23.575], [0.552, 9.361, 17.618], [6.277, 5.331, 17.983], [0.326, 0.758, 15.117], [5.51, 6.823, 23.688], [2.691, 1.202, 21.983], [1.645, 6.521, 22.144], [8.0, 2.909, 18.471], [6.817, 0.031, 20.187], [5.97, 4.35, 24.193], [4.085, 10.377, 19.305], [2.464, 10.189, 17.986], [2.608, 8.342, 18.775], [0.492, 8.205, 19.412], [6.799, 2.864, 23.273], [10.413, 6.446, 16.118], [3.28, 1.12, 14.312], [3.541, 4.393, 16.49], [8.133, 7.341, 16.496], [0.232, 8.244, 14.962], [5.115, 5.567, 16.577], [1.112, 4.415, 17.82], [8.356, 2.571, 14.233], [9.387, 4.99, 15.148], [4.333, 7.398, 13.992], [7.007, 1.324, 15.406], [6.446, 7.707, 14.913], [3.652, 1.316, 16.98], [2.371, 8.225, 14.343], [5.325, 10.42, 15.172], [7.486, 3.185, 16.493], [1.354, 1.774, 13.563], [7.871, 4.269, 14.964], [4.18, 3.179, 19.184], [4.756, 0.401, 12.725], [2.925, 9.592, 16.033]]}, "structure_after_r2SCAN": {"cell_angstrom": [10.5, 10.5, 30.0], "elements": "Si Si O O Si O Si O Si Si O O O O O O Si O O Si O O Si O O O O O Si O O O O Si O O Si Si O O Si O Si Si O O Si Si O O O O O O Si O O O O O O O Si O O Si O Si Si O O Si O O O O O O Hf O Hf O O O Hf O O O O O O O Hf O O Hf O O O Hf O Hf Hf Hf Hf O Hf O Hf Hf O Hf O O O O O Hf O O Hf Hf O O Hf Hf O O O O O O O O O Hf Hf O O O Hf O Hf Hf Lu O O O O Ti O O O O Lu Lu O Lu O O Lu Ti O Lu O", "tags": "010100001110000111011110010011111110011000011100010101100011100111101110222111122111211111221222111121221221211221212112212121111211122211211112111111111111111111111", "positions_angstrom": [[4.026, 0.804, 6.457], [7.844, 2.8, 12.599], [7.85, 9.579, 5.61], [7.713, 6.092, 10.554], [6.425, 9.243, 6.368], [7.815, 1.216, 8.824], [9.622, 6.257, 6.286], [5.628, 2.714, 9.104], [4.153, 6.154, 12.804], [2.7, 2.629, 10.804], [0.435, 5.554, 11.994], [0.784, 2.546, 5.766], [5.471, 4.987, 5.817], [0.204, 5.222, 5.585], [9.85, 6.064, 7.904], [5.999, 7.942, 10.0], [6.675, 1.728, 9.878], [2.043, 9.952, 9.932], [6.724, 6.075, 7.878], [6.516, 6.458, 9.47], [10.261, 4.258, 9.871], [3.568, 3.92, 10.453], [10.593, 4.045, 11.428], [9.876, 7.841, 5.939], [8.093, 5.905, 5.776], [6.463, 5.772, 15.01], [2.8, 4.302, 5.705], [1.184, 4.244, 7.778], [7.233, 5.947, 12.119], [5.94, 0.323, 10.485], [1.379, 6.304, 9.651], [2.06, 2.056, 9.448], [1.073, 6.977, 20.024], [4.727, 4.055, 9.361], [5.436, 5.366, 9.868], [3.598, 0.368, 7.99], [8.024, 10.09, 8.734], [1.432, 6.64, 11.248], [5.615, 5.99, 12.207], [4.524, 2.376, 6.3], [1.084, 0.961, 6.069], [5.212, 10.276, 5.984], [9.383, 9.387, 6.18], [6.552, 9.259, 10.835], [9.581, 3.054, 12.207], [3.023, 9.45, 12.522], [1.238, 4.073, 6.166], [2.177, 0.593, 8.779], [4.113, 4.438, 7.958], [3.616, 1.569, 11.472], [6.049, 7.687, 5.97], [2.954, 6.461, 11.768], [2.629, 0.649, 5.588], [8.072, 9.449, 10.231], [3.625, 0.788, 15.409], [6.734, 9.429, 7.97], [9.28, 9.691, 7.786], [1.032, 0.646, 7.656], [7.434, 2.551, 11.015], [1.485, 3.202, 11.753], [1.011, 8.162, 11.598], [10.432, 10.447, 5.487], [4.257, 4.004, 6.4], [6.224, 9.215, 12.419], [6.544, 1.82, 13.175], [2.741, 4.82, 14.927], [0.806, 0.311, 12.167], [0.467, 5.274, 8.798], [1.726, 9.68, 11.525], [7.869, 7.016, 13.104], [1.999, 6.26, 14.989], [6.55, 6.152, 6.283], [5.236, 10.364, 23.57], [7.702, 8.944, 22.228], [2.686, 10.487, 23.684], [7.844, 10.51, 16.278], [1.807, 3.578, 15.249], [-0.045, 1.788, 21.654], [9.733, 9.659, 15.938], [10.209, 10.515, 23.726], [9.538, 1.941, 23.374], [6.123, 8.886, 18.359], [-0.072, 8.804, 21.604], [6.474, 3.595, 19.782], [9.305, 5.278, 23.241], [7.529, 4.46, 12.794], [1.01, 10.659, 19.974], [-0.041, 5.346, 21.584], [8.72, 9.081, 19.044], [5.052, 7.706, 16.208], [2.798, 7.145, 23.611], [7.726, 5.093, 22.057], [5.139, 1.985, 19.496], [0.302, 3.604, 23.52], [8.171, 6.97, 23.701], [6.458, 10.549, 22.0], [6.277, 1.742, 17.834], [9.358, 3.606, 19.756], [5.154, 5.5, 21.618], [2.474, 3.542, 17.532], [5.266, 1.888, 21.765], [4.397, 8.729, 19.375], [3.941, 8.827, 23.122], [1.631, 3.6, 21.994], [7.416, 10.47, 18.306], [2.454, 8.854, 21.708], [1.342, 10.55, 22.077], [8.684, 5.328, 18.254], [3.993, 1.641, 23.374], [0.034, 1.982, 19.544], [3.713, 4.801, 13.639], [9.363, 8.62, 23.278], [0.111, 7.03, 23.582], [4.045, 6.818, 19.245], [2.531, 5.392, 21.767], [10.069, 7.218, 18.128], [5.519, 2.331, 24.382], [5.326, 5.408, 19.614], [8.852, 1.535, 18.504], [8.388, 3.55, 24.082], [6.667, 6.919, 22.184], [0.011, 5.311, 19.347], [7.777, 1.46, 22.653], [1.254, 1.966, 17.928], [4.06, 5.528, 23.276], [7.877, 7.277, 18.161], [6.835, 6.833, 20.113], [5.058, 8.939, 21.337], [1.339, 3.616, 19.919], [3.217, 3.605, 23.445], [0.367, 9.892, 17.553], [6.254, 5.776, 17.819], [-0.131, 0.635, 14.973], [5.29, 7.357, 23.558], [2.471, 1.736, 21.853], [1.424, 7.054, 22.013], [7.856, 3.413, 18.372], [6.576, 0.54, 20.075], [5.749, 4.883, 24.062], [3.915, 10.882, 19.124], [2.279, 10.674, 17.827], [2.433, 8.844, 18.654], [0.339, 8.717, 19.304], [6.578, 3.398, 23.143], [10.661, 6.4, 16.16], [2.936, 1.306, 14.07], [3.727, 4.788, 16.286], [8.164, 7.868, 16.258], [0.397, 8.267, 15.129], [5.232, 6.02, 16.313], [1.1, 4.995, 17.659], [8.404, 2.74, 14.236], [9.524, 5.144, 15.062], [4.314, 7.386, 13.845], [6.89, 1.661, 15.4], [6.497, 7.946, 14.411], [3.477, 1.73, 16.736], [2.445, 8.381, 14.364], [5.139, 10.883, 14.99], [7.425, 3.581, 16.371], [0.862, 1.837, 13.608], [7.964, 4.519, 14.827], [4.021, 3.667, 18.91], [4.796, 0.493, 12.698], [2.846, 9.92, 15.953]]}, "run_times": ["melt and quench of 2 cells with the learned potential PET-MAD, 64 runs (165 atoms): 2,186 to 5,502 s each on 4 vCPUs (AMD EPYC, Intel Xeon).", "r²SCAN relaxation, 128 runs (165 atoms): 105 to 862 s each on 16 vCPUs (AMD EPYC, Intel Xeon).", "HSE06 single point, 4 runs (165 atoms): 472 to 562 s each on 16 vCPUs (AMD EPYC)."]}